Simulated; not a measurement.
{"formula": "K2VF5·H2O", "space_group": "C2/c", "property": "dielectric response", "method": {"name": "r²SCAN+U (U = 1 eV on V) finite displacements for the vibrations and the Born charges, by forces and Berry phases, and PBEsol+U (U = 2.4 eV on V) perturbation theory for the electronic permittivity, at 0 K, in its magnetic order", "program": "dft", "known_error": "In our tests on magnetic insulators, nearly all with a U, PBEsol's electronic permittivity on its own structures was typically 17% above the measured one (17 crystals, whose mean errors ran from 5 to 40%), and in CrN, where it stood in as it does here, both permittivities were about 35% above those of one measured film, but no tested crystal was molecular or hydrogen-bonded."}, "notes": ["Harmonic stretches of bonds to H lie several per cent above the real ones.", "The indices and the reflectance, at normal incidence, hold well below the gap and above the vibrations, and the polarisability is by Clausius and Mossotti's relation. A single permittivity is a mean over directions, and the single index and the reflectance follow from the mean electronic permittivity. The principal indices are listed lowest first, and the birefringence is their spread.", "Tensors have x along a and y in the plane of a and b, and a Born tensor is that of the atom at its site's listed position, with a row for each direction of the field. An element's sites are numbered in the structure's order.", "The listed frequencies are harmonic, at Γ and transverse, with each degenerate set given once, and a negative one is imaginary. Stability away from Γ wasn't calculated.", "The remaining notes are on the crystal's structure and ground state.", "In our tests on five chlorides and bromides, the gap in r²SCAN with a U was up to 1.5 eV too narrow. We have tested no fluoride, whose gap may be several eV too narrow.", "r²SCAN+U can choose the wrong magnetic order, or give one to a crystal that really has none."], "caution": "Some of these results are doubtful; see the notes after them.", "structure": {"cell": {"a": 9.617, "b": 7.991, "c": 7.845, "beta": 98.14}, "sites": [["K", "8f", 0.1994, 0.0047, 0.0367], ["V", "4e", 0, 0.2977, 0.25], ["O", "4e", 0, 0.5587, 0.25], ["H", "8f", 0.0297, 0.3729, 0.6574], ["F", "4e", 0, 0.0501, 0.25], ["F", "8f", 0.0807, 0.2958, 0.4893], ["F", "8f", 0.1846, 0.3036, 0.1865]], "relaxed_in": "r²SCAN+U (U = 1 eV on V)", "starting_structure": "a measured one from the Crystallography Open Database"}, "values": {"static_permittivity": null, "electronic_permittivity": 2.17, "ionic_permittivity": null, "refractive_index": 1.47, "principal_refractive_indices": [1.457, 1.469, 1.498], "birefringence": 0.041, "reflectance_below_the_gap": 0.037, "electronic_polarisability_Å3_per_formula_unit": 10.0, "static_permittivity_tensor": null, "electronic_permittivity_tensor": [[2.17, 0, -0.03], [0, 2.12, 0], [-0.03, 0, 2.23]], "born_charges_e": [{"site": "K", "mean": 1.17, "tensor": [[1.2, -0.03, -0.02], [-0.03, 1.2, 0.07], [0.01, 0.05, 1.13]]}, {"site": "V", "mean": 3.0, "tensor": [[3.2, 0, -0.01], [0, 2.56, 0], [0.08, 0, 3.25]]}, {"site": "O", "mean": -1.13, "tensor": [[-0.86, 0, 0.14], [0, -1.22, 0], [0.26, 0, -1.31]]}, {"site": "H", "mean": 0.66, "tensor": [[0.49, -0.16, -0.23], [-0.21, 0.43, 0.4], [-0.35, 0.42, 1.07]]}, {"site": "F1", "mean": -1.06, "tensor": [[-0.86, 0, 0], [0, -1.47, 0], [0, 0, -0.86]]}, {"site": "F2", "mean": -1.16, "tensor": [[-0.84, 0.06, -0.1], [0.08, -0.79, -0.19], [-0.08, -0.13, -1.84]]}, {"site": "F3", "mean": -1.09, "tensor": [[-1.6, -0.04, 0.27], [-0.03, -0.78, -0.03], [0.25, -0.02, -0.89]]}], "infrared_active_frequencies_cm-1": [23, 97, 109, 118, 125, 139, 146, 154, 164, 168, 214, 216, 231, 239, 267, 267, 295, 339, 400, 441, 475, 487, 515, 529, 681, 809, 814, 1611, 3345, 3349], "permittivity_that_each_adds": null, "other_optical_frequencies_cm-1": [-38, 72, 89, 104, 112, 123, 132, 134, 142, 149, 153, 161, 177, 191, 213, 228, 245, 262, 274, 277, 344, 389, 425, 493, 499, 520, 526, 695, 811, 845, 1618, 3316, 3354], "highest_polar_longitudinal_frequency_cm-1": 3412}, "ground_state": {"method": "r²SCAN+U", "program": "dft", "energy_above_hull_meV_per_atom": 0, "magnetic_order": "ferromagnetic", "kind_of_order_is_decided_in_this_method": false}, "notes_on_the_results": {"notes": ["Perturbation theory here doesn't take r²SCAN with spin, so the electronic permittivity is PBEsol+U's, on the same structure. HSE06 gave no electronic permittivity. The electrons, or their response, did not reach self-consistency. So PBEsol stood in for HSE06, with a U of 2.4 eV on V. In our tests PBEsol+U's value was 8 to 34% above HSE06's in seven magnets, and 81% in one with a narrow gap, so it doesn't compare well with another crystal's in HSE06.", "The static permittivity is too unsure to count as a result. A vibration at Γ is imaginary, at 38i cm⁻¹, so in r²SCAN+U the crystal would distort, unless zero-point motion or heat holds it. The ions' response holds only at a minimum. Moving the atoms along the vibration at 38i cm⁻¹ would lower the space group to P-1. As calculated, the static permittivity would be 4.09 along b, and from 5.77 to 16.0 in the plane of a and c, with a mean of 8.61.", "The lowest optical vibration's kinetic energy is 63% O, 20% F and 11% V, and the highest one's 91% H.", "By site, the lowest vibration's kinetic energy is 63% O, 11% V and 11% F3.", "The structure's symmetry forbids piezoelectricity.", "A comparison in PBEsol, with a U of 2.4 eV on V, on the crystal relaxed again, gave no result. The electrons, or their response, did not reach self-consistency. That relaxation, and any run in PBEsol with phonons or Berry phases, count in this record's times, but not in its values.", "The remaining notes are on the crystal's structure and ground state.", "The magnetic order is undecided, since the lowest states are too close to rank with confidence."]}, "run_times": {"this_property": ["r²SCAN+U finite-difference Γ-point phonons with their ground state (22 atoms, 60 k-points, spin-polarised): 25 min on 16 vCPUs (AMD EPYC).", "r²SCAN+U single point with Berry-phase polarisation, 37 runs (22 atoms, 100 k-points, spin-polarised): 14 to 86 s each on 16 vCPUs, summing to 23 min.", "HSE06 single point (22 atoms, 18 k-points, spin-polarised): 2.5 min on 16 vCPUs (AMD EPYC).", "HSE06 DFPT permittivity and Born charges with their ground state, stopped by an error, 2 runs (22 atoms, 18 k-points, spin-polarised): 5.3 to 6.3 min each on 32 vCPUs (AMD EPYC).", "PBEsol+U single point, 6 runs (22 atoms, spin-polarised): from 9 s (18 k-points, light settings) to 16 s (32 k-points) on 4 vCPUs (AMD EPYC), summing to 74 s.", "PBEsol+U single point, 2 runs (22 atoms, 147 k-points, spin-polarised): 14 to 15 s each on 16 vCPUs (AMD EPYC).", "PBEsol+U search for the lowest filling of the orbitals, 3 runs (22 atoms, 8 k-points, spin-polarised, light settings): 7 to 66 s each on 4 vCPUs (AMD EPYC), summing to 81 s.", "PBEsol+U single point with band energies, 4 runs (22 atoms, 147 k-points, spin-polarised): from 12 s (bands at 13 k-points) to 25 s (bands at 86 k-points) on 16 vCPUs (AMD EPYC), summing to 77 s.", "PBEsol+U DFPT permittivity and Born charges with their ground state (22 atoms, 60 k-points, 60-point k-mesh for the field's response in a reduced basis, spin-polarised): 4.1 min on 16 vCPUs (AMD EPYC).", "PBEsol+U relaxation (22 atoms, 32 k-points, spin-polarised, 7 steps): 9 s on 16 vCPUs (AMD EPYC).", "PBEsol+U DFPT Γ-point phonons, permittivity and Born charges with their ground state, with its SCF unconverged, 2 runs (22 atoms, 60 k-points, spin-polarised): 48 to 71 min each on 16 vCPUs (AMD EPYC).", "Together these used 53 vCPU-hours."]}}